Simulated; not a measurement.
{"formula": "CaGe(BO3)2", "space_group": "R-3", "property": "point defect", "of": {"defect": "B on Ge's site"}, "method": {"name": "r²SCAN supercell at one k-point, searched from several starting structures in PBEsol, corrected for its size, and set against HSE06's band edges", "program": "VASP 6.6.1, with our DFT code for the band edges and the permittivity, and pydefect 0.10.1 for the correction"}, "notes": ["Charges from +1 to −1 were calculated, in a supercell of 110 atoms whose images lie 10.8 Å apart. There, at one mean-value k-point, away from Γ, VASP relaxed eleven defect structures with PBEsol, and then, with r²SCAN, the best at each charge that the defect held. A relaxation stops, often at its first step in the second functional, once it is predicted to gain under 4 meV more in the first or 8 meV in the second, and that gain is counted. One that runs out of steps may have up to 50 meV left. The size correction (after Kumagai and Oba) uses a static permittivity of 7.5 to 9.4 by axis.", "Each charge's spin was chosen at a k-point that splits degenerate levels, and in PBEsol unless another came close there, so a higher one may be the true one. Only the nearest neighbours are listed, so longer bonds may be left out.", "The remaining notes are on the crystal's structure and ground state.", "The gap in r²SCAN is typically 20 to 30% too narrow, by our tests."], "caution": "Some of these results are doubtful; see the notes after them.", "structure": {"cell": {"a": 4.708, "c": 15.637}, "sites": [["Ca", "3a", 0, 0, 0], ["Ge", "3b", 0, 0, 0.5], ["B", "6c", 0, 0, 0.2335], ["O", "18f", 0.0207, 0.4013, 0.9042]], "relaxed_in": "r²SCAN", "starting_structure": "a calculated one, made by putting other elements into a structure from the Materials Project or the Crystallography Open Database and relaxing it with the learned potential PET-OMat"}, "values": {"stable_charges": null, "transition_levels": null, "formation_energy_with_fermi_level_at_valence_band_top_eV": null, "formation_energy_with_fermi_level_in_mid_gap_eV": null}, "ground_state": {"method": "r²SCAN", "program": "our DFT code", "energy_above_hull_meV_per_atom": 6, "magnetic_order": "none"}, "notes_on_the_results": {"notes": ["The band edges are HSE06's, by our DFT code, 6.7 eV apart. Aligned by the mean electrostatic potential, HSE06's valence-band top lies 0.87 eV below r²SCAN's, and its conduction-band bottom 0.34 eV above r²SCAN's, whose gap is 5.49 eV with the supercell's settings. Unless it is said below, a deep level stays put while those edges move, so its depth changes by that edge's shift.", "The defect's levels aren't settled, since at a charge of +1 a run didn't finish or didn't settle.", "The study goes on without counting those runs of the defect, so none of the numbers below is settled. As the Fermi level rises through the gap, the defect's charge goes from +1 to 0, then −1. (+1/0) lies 1.59 eV above the valence-band top and 5.11 eV below the conduction-band bottom. (0/−1) lies 2.09 eV above the valence-band top and 4.61 eV below the conduction-band bottom. A missing state could only deepen the acceptor level.", "At a charge of −1, it has 4 O at 1.49 to 1.53 Å, where Ge had 6 O at 1.89 Å (of which 2 O are now 2.99 to 3.03 Å away), and lies 0.7 Å off the site, and 4 O atoms have moved 0.6 to 0.7 Å off their sites. At a charge of 0, with one unpaired electron and 69% of the atoms' spin on two O, it has 4 O at 1.48 to 1.55 Å, where Ge had 6 O at 1.89 Å (of which 2 O are now 2.92 Å away), and lies 0.7 Å off the site. At a charge of +1, with two unpaired electrons and 64% of the atoms' spin on two O, it has 4 O at 1.48 to 1.56 Å, where Ge had 6 O at 1.89 Å (of which 2 O are now 2.87 Å away), and lies 0.7 Å off the site.", "Formation energy, not settled: 3.27 eV with the Fermi level in mid-gap (2.95 eV at the valence-band top and −0.08 eV at the conduction-band bottom), under the conditions of growth that favour the defect most, with chemical potentials, counted from the elements at 0 K, of −4.89 eV for B and −3.25 eV for Ge, in equilibrium with O₂ gas at 1000 K and 1 bar, solid GeO₂ from the Materials Project, solid Ca₂B₆O₁₁ from the Materials Project and solid Ca₁₀Ge₁₆B₆O₅₁ from the Materials Project. Under the conditions that favour it least, it costs 0.81 eV more. Where the energy is below zero, the defect would form until it had moved the Fermi level. These energies put the crystal 6 meV per atom above its competing phases of other formulas, which is within the functional's error, so it is taken as level with them, which narrows the chemical potentials' range or fixes them.", "At a charge of 0 the defect can capture an electron from the conduction-band bottom, which frees 4.61 eV. Its luminescence isn't settled, since its levels aren't, so these numbers are only for information. The atoms then move, by 12.6 amu^½ Å in mass-weighted distance, and give 0.94 eV to phonons, so the emission peaks at 3.67 eV. Of that relaxation, 0.37 eV is the correction for the cell's size, mostly for the ions' polarisation beyond it. The motion and its forces are only those within the cell. By the forces that set off that motion, the phonons' mean energy is 96 meV, and so the Huang–Rhys factor is 9.8. That makes the band 0.71 eV wide at half its height in the cold, and 0.72 eV at 300 K. The two states' parabolas cross 3.6 eV up, which is the classical barrier to capture without light. Any error in HSE06's gap passes into these energies.", "At a charge of +1 at least one starting structure didn't settle, or rearranged the whole cell, and is left out."], "on_the_method": {"known_error": "This sort of defect wasn't checked systematically, but donors' levels deeper than 0.1 eV were 0.4 eV from measured ones on average, and anion vacancies' 0.6 eV; formation energies were 0.5 eV off for Schottky and Frenkel pairs, nearly all in halides, and a like calculation of neutral oxygen vacancies was 0.8 eV off."}}, "run_times": {"this_property": ["Our DFT code, r²SCAN single point (10 atoms, 100 k-points): 3 s on 4 vCPUs (Intel Xeon 6975P-C).", "Our DFT code, HSE06 single point with band energies (10 atoms, 4×4×4 k-mesh, bands at 1 k-point): 20 s on 16 vCPUs (Intel Xeon).", "Our DFT code, r²SCAN single point with band energies (10 atoms, 196 k-points, bands at 4 k-points): 4 s on 4 vCPUs (AMD EPYC).", "Our DFT code, r²SCAN DFPT Γ-point phonons, permittivity and Born charges with their ground state (10 atoms, 100 k-points, further k-points of its own for the field's response): 17 s on 4 vCPUs (Intel Xeon 6975P-C).", "pydefect, finite-size charge corrections, 11 runs: 2 to 4 s each on 4 vCPUs, summing to 29 s.", "Its runs, timed or not, include those on the perfect crystal, and any on an element, but not those behind its hull of competing phases."]}}